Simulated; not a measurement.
{"subject": "cubic SrTiO₃ with Si on 3.7% of the Ti sites (6.2×10²⁰ cm⁻³)", "series": ["Dopants on 3.7% of the Ti sites of cubic SrTiO₃ (6.2×10²⁰ cm⁻³)", "Si on Ti in cubic SrTiO₃"], "host": {"name": "cubic SrTiO₃", "space_group": "Pm-3m", "conventional_vectors_ang": {"a": [3.907, 0.0, 0.0], "b": [0.0, 3.907, 0.0], "c": [0.0, 0.0, 3.907]}, "about": "Its lattice was relaxed beforehand in our DFT code, with r²SCAN. It's kept cubic, as at room temperature, though its octahedra would turn at 0 K.", "conduction_edge_at": "Γ", "valence_edge_at": "R"}, "cell": {"about": "One neutral dopant in a periodic cell with the undoped lattice, so the dopants form an ordered array, all of them substitutional, with no pairs, clusters or compensating defects. It doesn't show whether so much can be dissolved, or how much of it would be active in a real sample. In particular, one neutral dopant can't form a negative DX centre by taking another's electron.", "formula": "Sr27Ti26O81Si", "nearest_dopants_apart_ang": 11.7, "vectors_ang": [[11.72, 0.0, 0.0], [0.0, 11.72, 0.0], [0.0, 0.0, 11.72]]}, "structure": {"method": "r²SCAN in VASP 6.6.1 (our patched build), on a k-mesh of 3×3×3, through Γ, with our own optimiser. PBEsol first relaxed 6 starts with no symmetry in a cell of 80 atoms: the dopant on its site, with its neighbours moved out or in, with a bond broken in either of two ways, and shaken. r²SCAN then relaxed the lowest few there, each with the symmetry that it nearly had, and the best once more with no symmetry and a bond stretched. The lowest, and up to three others that might be lower at this concentration, were then relaxed in this cell. A form with less symmetry is taken only if it's lower by about 0.03 eV. In r²SCAN, a dopant whose valence differs from the replaced atom's began with a moment, and unless one is given lost it, or was lower without it. A hybrid's own relaxation, which wasn't run, might trap a carrier that this leaves free.", "site": "Ti site, beside 6 O", "point_group": "m-3m", "keeps_the_site's_symmetry": true, "dopant's_move_ang": 0.0, "bonds_ang": ["O 1.840", "O 1.840", "O 1.840", "O 1.840", "O 1.840", "O 1.840"], "the_replaced_atom's_bonds_ang": ["O 1.953", "O 1.953", "O 1.953", "O 1.953", "O 1.953", "O 1.953"], "atoms_near_the_dopant_ang": ["Si 0.000 0.000 0.000", "O -1.840 0.000 0.000", "O 0.000 -1.840 0.000", "O 0.000 0.000 -1.840", "O 0.000 0.000 1.840", "O 0.000 1.840 0.000", "O 1.840 0.000 0.000", "Sr -1.928 -1.928 -1.928", "Sr -1.928 -1.928 1.928", "Sr -1.928 1.928 -1.928", "Sr -1.928 1.928 1.928", "Sr 1.928 -1.928 -1.928", "Sr 1.928 -1.928 1.928", "Sr 1.928 1.928 -1.928", "Sr 1.928 1.928 1.928", "Ti 0.000 0.000 3.870", "Ti 0.000 0.000 -3.870", "Ti 0.000 3.870 0.000", "Ti 0.000 -3.870 0.000", "Ti 3.870 0.000 0.000", "Ti -3.870 0.000 0.000"]}, "lattice_strain": {"method": "r²SCAN in VASP 6.6.1 (our patched build): the doped cell's stress, less the undoped cell's and corrected for the plane waves' cutoff and the forces left on its atoms, over the host's stiffness. This is the strain that would free the cell, to first order, averaged over the dopant's orientations. It includes the free carriers' own effect. The bands below are at the undoped lattice, and the gap's further change is the undoped host's under this strain, in r²SCAN.", "known_error": "Against measured lattices, for 17 dopants in Si, Ge, diamond, GaAs, GaSb and two oxides, the median error in the strain over the dopants' density was 0.25 Å³, or 9%, with every sign right, which passed our check. In those oxides, Nb's in SrTiO₃ was 1% too large, and Sn's in In₂O₃ 37% too small. It has no layered host.", "mean_linear_strain_percent": -0.231, "linear_strain_over_the_dopants'_density_ang3": -3.71, "gap's_further_change_eV": 0.016}, "bands": {"method": "Each method is a self-consistent run in VASP 6.6.1 (our patched build) on the structure above, with a Gaussian smearing of 0.08 eV and no spin–orbit coupling. Our own script unfolds its orbitals by projecting them on the host's Bloch states. A doped cell's band edge is where most of the weight of the host's edge state has gone, so the dopant's own states may lie in the gap beyond it. Where the dopant splits degenerate states, an edge or valley is the mean of those that fold onto one k-point of the cell. Changes are from the same cell with no dopant, and an edge's own shift is against the mean potential at the cores of the host's atoms beyond the dopant's neighbours. A share on an atom is that of the weight within all the atoms' spheres. Carriers count as free where over half of their orbital (or 35%, if that gives a whole number of them) lies on the host's few states nearest the edge, or nearly all on its nearest dozen, and the edge itself holds some. Two filled orbitals that share one such state evenly count as one. The plane waves reach 430 eV, with the PAW files O_GW, Si_GW, Sr_sv and Ti_sv. The array folds host states near the conduction edge onto each other, and the dopant's self-consistent potential mixes them. The scattering potential is the root-mean-square matrix element between those that first become nearly level, about 0.04 eV from the edge and 0.54 Å⁻¹ apart, times the cell's volume. Where a second band is nearly level at the same wavevector, the mean includes the element with it too, which may be zero by symmetry. In the Born approximation the rate of scattering between them goes as its square. It isn't a mobility, and says nothing of scattering between other states. It's left out where the dopant mixes them strongly with further levels.", "known_error": "For 11 isovalent dopants in tetrahedral hosts and In₂O₃, HSE06's change of gap, with the lattice free, always had the measured sign, and a median error of 0.02 eV, or 18% (15 to 34% in the meta-GGAs). It missed our check on the differences between one host's dopants. In our tests on F in ZnO and Al in Si, a cutoff of 620 eV with finer grids moved the meta-GGAs' change of gap, Fermi level and mass by at most 1%. For Al in 54 atoms of Si, a finer k-mesh moved HSE06's by 3%, 1% and under 1%. The array's shape matters. For 147 dopants in two shapes of cell, scaled to one concentration, r²SCAN's change of gap differed by a median of 0.012 eV (28% of it), and for one in ten by over 0.04 eV, or more than its own size.", "r²SCAN, a meta-GGA": {"k_mesh": "4×4×4, shifted off Γ", "spin": "It was run without spin.", "outcome": "It gives no free carriers.", "undoped_gap_eV": 2.279, "gap_change_eV": -0.023, "conduction_edge": {"shift_eV": 0.017, "weight_kept_percent": 93, "on_the_dopant_percent": 0.0}, "valence_edge": {"shift_eV": 0.04, "weight_kept_percent": 99, "on_the_dopant_percent": 0.0, "split_between": [{"shift_eV": -0.02, "weight_percent": 27}, {"shift_eV": 0.063, "weight_percent": 71}]}, "gap_between_the_cell's_filled_and_empty_bands_at_the_k_points_run_eV": 2.232, "conduction_band_at_the_level_that_one_electron_for_each_dopant_would_reach": {"slope_over_the_undoped_band's": 0.99, "at_each_pair_of_k_points": [0.97, 0.99, 0.99, 0.99], "with_only_the_seven_nearest_put_down_to_the_array": 0.99, "with_the_array's_own_slowing": 0.98, "weight_kept_percent": 90, "on_the_dopant_percent": 0.0, "on_the_replaced_atom_when_undoped_percent": 3.6}, "scattering_potential_for_electrons_eV_ang3": 31.0}, "TASK, a meta-GGA made for band gaps": {"k_mesh": "4×4×4, shifted off Γ", "spin": "It was run without spin.", "outcome": "It gives no free carriers.", "undoped_gap_eV": 2.708, "gap_change_eV": -0.033, "conduction_edge": {"shift_eV": 0.011, "weight_kept_percent": 90, "on_the_dopant_percent": 0.0, "split_between": [{"shift_eV": 0.011, "weight_percent": 90}, {"shift_eV": 0.169, "weight_percent": 7}]}, "valence_edge": {"shift_eV": 0.044, "weight_kept_percent": 98, "on_the_dopant_percent": 0.0, "split_between": [{"shift_eV": -0.016, "weight_percent": 37}, {"shift_eV": 0.08, "weight_percent": 61}]}, "gap_between_the_cell's_filled_and_empty_bands_at_the_k_points_run_eV": 2.635, "conduction_band_at_the_level_that_one_electron_for_each_dopant_would_reach": {"slope_over_the_undoped_band's": 1.0, "at_each_pair_of_k_points": [0.99, 1.02, 1.02, 0.98], "with_only_the_seven_nearest_put_down_to_the_array": 1.0, "with_the_array's_own_slowing": 0.99, "weight_kept_percent": 86, "on_the_dopant_percent": 0.0, "on_the_replaced_atom_when_undoped_percent": 3.6}, "scattering_potential_for_electrons_eV_ang3": 33.0}, "LAK, a meta-GGA made for gaps and bonding": {"k_mesh": "4×4×4, shifted off Γ", "spin": "It was run without spin.", "outcome": "It gives no free carriers.", "undoped_gap_eV": 2.488, "gap_change_eV": -0.027, "conduction_edge": {"shift_eV": 0.015, "weight_kept_percent": 94, "on_the_dopant_percent": 0.0}, "valence_edge": {"shift_eV": 0.042, "weight_kept_percent": 98, "on_the_dopant_percent": 0.0, "split_between": [{"shift_eV": -0.019, "weight_percent": 29}, {"shift_eV": 0.068, "weight_percent": 69}]}, "gap_between_the_cell's_filled_and_empty_bands_at_the_k_points_run_eV": 2.435, "conduction_band_at_the_level_that_one_electron_for_each_dopant_would_reach": {"slope_over_the_undoped_band's": 0.99, "at_each_pair_of_k_points": [0.97, 0.99, 0.99, 0.99], "with_only_the_seven_nearest_put_down_to_the_array": 0.98, "with_the_array's_own_slowing": 0.98, "weight_kept_percent": 92, "on_the_dopant_percent": 0.0, "on_the_replaced_atom_when_undoped_percent": 3.6}, "scattering_potential_for_electrons_eV_ang3": 28.0}, "no_result": {"HSE06": "It wasn't run in this cell."}, "agreement": "The methods agree on the number of free carriers. At the undoped lattice the gap narrows in r²SCAN, TASK and LAK."}, "run_times": ["PBEsol relaxation of a doped cell in VASP, 6 runs (80 atoms): 766 to 1,450 s each on 8 vCPUs (AMD EPYC).", "r²SCAN relaxation of a doped cell in VASP (80 atoms): 655 s on 16 vCPUs (Intel Xeon).", "r²SCAN relaxation of a doped cell in VASP, 2 runs (80 to 135 atoms): 2,113 to 4,349 s each on 32 vCPUs (AMD EPYC, Intel Xeon).", "r²SCAN stress of the doped cell in VASP (135 atoms): 1,110 s on 32 vCPUs (AMD EPYC).", "r²SCAN stress of the undoped cell in VASP (135 atoms): 1,156 s on 32 vCPUs (AMD EPYC).", "r²SCAN bands of the doped cell in VASP (135 atoms): 1,308 s on 32 vCPUs (AMD EPYC).", "r²SCAN bands of the undoped cell in VASP (135 atoms): 1,382 s on 32 vCPUs (AMD EPYC).", "TASK bands of the doped cell in VASP (135 atoms): 1,064 s on 32 vCPUs (AMD EPYC).", "TASK bands of the undoped cell in VASP (135 atoms): 2,376 s on 32 vCPUs (AMD EPYC).", "LAK bands of the doped cell in VASP (135 atoms): 1,479 s on 32 vCPUs (Intel Xeon).", "LAK bands of the undoped cell in VASP (135 atoms): 1,164 s on 32 vCPUs (AMD EPYC)."]}